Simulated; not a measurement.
{"formula": "DyNiSb2", "space_group": "P4/nmm", "property": "orbital make-up of the electronic states", "method": {"name": "r²SCAN, with Löwdin's projections of the states", "program": "our DFT code", "known_error": "In our tests on 61 crystals, our DFT code and VASP agreed within 0.05 eV on a centre and 1 point on a share nine times in ten, but another choice of orbitals often changes a share by 10 to 60% of itself, and typically moves a centre by 0.1 eV, or by 0.3 for an early metal's d and 0.7 for a metal's p."}, "notes": ["Our DFT code projects the states on free atoms' orbitals, made orthogonal by Löwdin's method, and our own script averages over energy, so counts and shares are approximate.", "A shell's centre is the mean energy of the middle 80% of its filled states, over all its element's atoms, and its marks are the means around their 10% and 90% points. Its count includes its share of the bonds, so a formally empty shell has one too.", "Energies are from the Fermi level, and states are counted down to −12 eV, or −17 for Dy 5d, Sb 5s and Sb 5p. A shell may have gaps between its marks, so its centre is a mean and needn't be a level. Weight in a distant band can pull a mark far out, and the centre too.", "Densities of states are of both spins, and are converged to about 5%, except beside narrow peaks and in dips. Those at the Fermi level are averaged over about 0.1 eV, so beside a steep edge they take in its tail.", "The rest of the states lies in shells that aren't named, such as most elements' outer s, or in no orbital, as between the atoms. Most metals' empty p shells aren't projected on, so their neighbours' counts and shares take in part of that weight.", "The d shell of Dy is wide enough to take in part of the neighbours' states, so its weight in the filled states and at the Fermi level can be too high.", "These states are calculated without spin–orbit coupling, which would split Sb 5p.", "The remaining notes are on the crystal's structure and ground state.", "Dy is calculated as trivalent, with its 4f electrons held in the core, so their moment and levels are left out. Its PAW file is pslibrary's, regenerated with an added f projector that was set by agreement with VASP.", "The ground state's values with spin–orbit coupling are our DFT code's without it, plus the changes that VASP finds in r²SCAN, since our DFT code can't add it with our PAW files that hold 4f electrons in the core."], "values": {"filled_shells": {"Dy 5d": {"electrons_per_atom": 2.3, "centre_eV": -2.9, "lower_mark_eV": null, "upper_mark_eV": -0.5}, "Ni 3d": {"electrons_per_atom": 9.0, "centre_eV": -1.84, "lower_mark_eV": -3.4, "upper_mark_eV": -0.6}, "Sb 5s": {"electrons_per_atom": 1.6, "centre_eV": -9.77, "lower_mark_eV": -11.4, "upper_mark_eV": -5.0}, "Sb 5p": {"electrons_per_atom": 3.5, "centre_eV": -3.4, "lower_mark_eV": -6.1, "upper_mark_eV": -1.0}}, "states_at_the_fermi_level_per_eV_per_atom": 0.55, "mean_states_per_eV_per_atom_in_ranges_from_the_fermi_level": {"−1.5 to 0 eV": 0.78, "−0.3 to 0 eV": 0.66, "0 to 0.3 eV": 0.41, "0 to 1.5 eV": 0.3}, "shares_at_the_fermi_level_percent": {"Ni 3d": 36, "Sb 5p": 34, "Dy 5d": 23, "Sb 5s": 3, "the rest": 4}, "states_at_the_fermi_level_per_eV_per_atom_of_its_element": {"Dy 5d": 0.51, "Ni 3d": 0.78, "Sb 5s": 0.031, "Sb 5p": 0.37}}, "structure": {"origin_choice": 2, "cell": {"a": 4.331, "c": 9.403}, "sites": [["Dy", "2c", 0.25, 0.25, 0.2384], ["Ni", "2a", 0.75, 0.25, 0], ["Sb", "2b", 0.75, 0.25, 0.5], ["Sb", "2c", 0.25, 0.25, 0.8616]], "relaxed_in": "r²SCAN", "starting_structure": "a calculated one from the Materials Project"}, "ground_state": {"method": "r²SCAN", "program": "our DFT code", "energy_above_hull_meV_per_atom": 62, "magnetic_order_without_4f_moments": "none"}, "notes_on_the_results": {"notes": ["Part of Dy 5d lies far down, among the s bands, which pull its lower mark down to −8.5 eV, so that isn't given as a value.", "Within 1.5 eV of the Fermi level the density of states, per eV and atom and averaged over about 0.1 eV, is highest (1.77) at the lower end of that range. Within 1.5 eV of the Fermi level it is lowest (0.20) at +1.35 eV."]}, "run_times": {"this_property": ["Our DFT code, r²SCAN single point with density of states (8 atoms, 256 k-points, 1,575-point k-mesh for the density of states): 13 s on 16 vCPUs (AMD EPYC)."]}}